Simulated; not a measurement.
{"title": "Co-reactant's ligand exchange, on α-cristobalite SiO₂(101) with 4.9 single silanols per nm²: first SiMeCl₃ binds at O–H and loses Cl as HCl; and in this step H₂O replaces the grafted group's Cl with OH, releasing HCl, helped by one pyridine from the gas, which leaves bound to the hydrogen halide", "sort": "co-reactant's ligand exchange", "process": "Steps of this sort occur in a co-reactant's half-cycle of atomic layer deposition. These molecules and this surface are one of many combinations that were calculated for comparison, and need not be a working process.", "equation": "O–SiMeCl₂* + H₂O + pyridine → O–SiMeCl(OH)* + pyridine·HCl", "notation": "A star marks what is bound to the surface. The atoms before a grafted atom count the surface's hydrogens that its ligands have taken, and it may be bonded to more. Me is methyl. Energies from the gas include the helping molecule's own adsorption.", "surface": "α-cristobalite SiO₂(101) with 4.9 single silanols per nm², carrying the product of O–H* + SiMeCl₃ → O–SiMeCl₂* + HCl. Its Si atom is bonded to one O of the face's own", "molecules": ["SiMeCl₃, trichloro(methyl)silane", "H₂O, water", "pyridine"], "series": [{"series": "on α-cristobalite SiO₂(101) with 4.9 single silanols per nm²: first a precursor of Si binds at O–H and loses Cl as HCl; and in this step H₂O replaces the grafted group's Cl with OH, releasing HCl, helped by one pyridine from the gas, which leaves bound to the hydrogen halide", "what_changes": "the rest of the precursor", "here": "SiMeCl₃"}, {"series": "on α-cristobalite SiO₂(101) with 4.9 single silanols per nm²: first SiMeCl₃ binds at O–H and loses Cl as HCl; and in this step H₂O replaces the grafted group's Cl with OH, releasing HCl, with or without a helper, whose own adsorption counts in energies from the gas", "what_changes": "the helping molecule", "here": "one pyridine from the gas, which leaves bound to the hydrogen halide"}], "method": {"slab": "The slab was cut from the bulk crystal, with two sheets of tetrahedra. Its lowest layers are held at the bulk's places, and their cut bonds are capped with H. Its top was annealed with the learned potential PET-MAD-S 1.6, and r²SCAN+rVV10 then chose among several forms. The cell has r²SCAN+rVV10's own lattice constants. For this record DFT relaxed all but the 40 held atoms of the slab's 118 (Si₃₃CH₁₈O₆₄Cl₂), in a periodic cell of 12.86 by 12.86 Å at 99° (1.63 nm²) that is 27.5 Å high. Any DFT that went into making the slab beforehand, as for its lattice constants, was done in our DFT code, another plane-wave PAW code.", "dft": "Plane-wave PAW DFT in VASP 6.6.1, with a cutoff of 500 eV, the Γ point alone, Gaussian smearing of 0.01 eV and a dipole correction. Each gas is one molecule in a box, at the same cutoff. The PAW datasets are VASP's C_GW_new, Cl_h, H_GW, N_GW_new, O_GW_new and Si, whose projectors are applied in real space on slabs. Structures were converged on r²SCAN+rVV10's own forces, to 0.03 eV/Å unless a doubt says otherwise, by our optimiser, in which a learned potential only chooses the next point. Each energy is then a single point from a fresh start, with its total moment held at a whole number. Where a closed shell on a slab had orbitals that polarise easily, or a narrow gap, a start with opposed moments was tried too, and a triplet if that won, if the gap was narrow or, in r²SCAN+rVV10, if one atom had filled and empty levels close together. A molecule with a small gap was tried at other total moments. Other methods began from r²SCAN+rVV10's moments, and on a slab kept an open shell's total. The lowest state is given, and that search can miss a lower one. The values in HSE06-D3(BJ), rev-vdW-DF2 and RPBE are such single points on r²SCAN+rVV10's structures, and not those methods' own minima or saddles. RPBE has no dispersion term, so can put a state that dispersion binds, as it does a large adsorbed molecule, far too high. Short launches in RPBE start each run, seed its spins, and print the charges of r²SCAN+rVV10's orbitals, which they then hold still. Their energies and forces, of which VASP can warn, aren't used.", "search": "Paths were searched with the potential PET-MAD (PET-MAD-S 1.6, learned from r²SCAN without spin), with D3(BJ) added. From 2 choices of reacting atoms it relaxed 224 poses with the bonds half made, tried to climb from 41 of them to saddles, and drove the bonds from 20 other starts, and found 12 paths, repeats included. A second learned potential made 186 further searches for saddles and relaxed 200 poses of the adsorbed gas. The path that is given began as the second potential's proposal. 8 of the lowest paths were then tried in DFT. The record gives one that runs downhill from the gas if there is one, and otherwise the lowest, preferring those without side reactions. Each saddle has a negative curvature in DFT, and was followed down on both sides. A lower path, or another reaction altogether, may exist. Any barrier between the gas and the path's start wasn't searched for in DFT.", "clusters": "A value “on a cluster” is the slab's in HSE06-D3(BJ), plus the named method's less HSE06-D3(BJ)'s on C6H11Cl2NO2Si, which is cut from each structure around the reacting atoms, with H on its 1 cut bonds. A gas is its own cluster. Those runs are PySCF's, all-electron and scalar-relativistic (X2C), with density fitting and no counterpoise correction. The functionals are in x2c-TZVPPall with added diffuse functions, and the VV10 and rVV10 terms are evaluated on densities that were converged without them. Whatever the cluster leaves out, such as most of a molecule's binding by dispersion, stays the hybrid's. As a test of the cut, the change from r²SCAN+rVV10 to HSE06-D3(BJ) in the barrier differs by 0.02 eV between cluster and slab, or 4% of that value. In six other cases, ωB97M-V's values on a cluster lay a mean 0.07 eV (6%) from its values on the whole slab in our DFT code, mostly binding more, and 0.19 eV (25%) for one adsorption.", "zero_point_terms": "They are harmonic, from the vibrations of 16 atoms at and around the reacting bonds, with all the others held. Each is for r²SCAN+rVV10's own states, and needn't suit a method whose value is between others. None is given for a value whose free molecule isn't wholly among those atoms. DFT's are from central differences of 0.03 Å, which soften the turning of an X–H, so that a free H₂'s or HF's reads up to about 200i cm⁻¹. "}, "known_errors": ["This sort of step missed our check against measurements. Against 4 measured apparent activation energies, of silanes with silica's OH and of water with Al–CH₃, with zero-point terms added, r²SCAN+rVV10 was off by 0.27 eV on average (31% of their mean size), and too low in 2. On the same structures the error was 0.26 eV (30%) in HSE06-D3(BJ), 0.28 eV (33%) in rev-vdW-DF2, 0.48 eV (56%) in RPBE. Of 5 differences over 0.3 eV between those cases, r²SCAN+rVV10 had the right sign in 3, and was off by 0.45 eV (55%) on average. One reference was measured in supercritical CO₂, and one is our slope through two measured rates. No barrier of a metal precursor, or on a nitride, was checked. As a rough test of energies, one molecule's ligand exchanges in r²SCAN+rVV10 released this share of a whole cycle's measured heat, which includes the film's condensation: 72% for Al₂O₃. These checks, and any counts of repeated searches, are from calculations in our DFT code, another code. On our DFT code's structures for 81 cases, VASP's barriers and energies differed from that code's by a mean 0.016 eV in r²SCAN+rVV10 (1.4% of their mean size), by 0.009 eV or less in HSE06-D3(BJ) and RPBE (under 1%), and by 0.031 eV in rev-vdW-DF2 (3%). In the 38 quickest of 64 cases that were repeated whole, r²SCAN+rVV10's values differed by a median 0.013 eV (1%). But three of those searches ended with another path or site, and had values up to fourfold, or 1.5 eV, apart.", "In 97 random steps of this kind, searched with one potential, a second search with twice the tries found a path more than 0.1 eV lower, or one with no barrier, in 16, where barriers averaged 0.9 eV. Three slower ones hadn't ended, and neither search can find a mechanism that wasn't among its routes.", "In our DFT code, a finer k-mesh moved barriers and reaction energies by under 0.01 eV on average (under 1%), and by 0.17 eV at most.", "Energies are electronic ones, extrapolated to no smearing, with no zero-point, thermal or entropy terms and no spin–orbit coupling. They hold for this slab and coverage, and the slab's size wasn't varied for this case."], "doubts": ["Some of these results are doubtful; see the notes after them."], "reacting_bonds": {"site_and_mechanism": "at the grafted Si, with pyridine taking the proton", "bonds_to_form": ["Si112–O119"], "bonds_to_break": ["O119–H120", "Si112–Cl118"], "pairs_that_the_search_drew_together": ["H120–N125", "H120–Cl118"]}, "outcome": "One saddle was found on the path. The path's largest rise is from the path's end to the products apart.", "values": [{"quantity": "barrier", "definition": "The energy of the saddle less that of the adsorbed complex. The path itself starts 0.42 eV above the latter, and no barrier between those two was calculated.", "eV": {"r²SCAN+rVV10": 0.43, "HSE06-D3(BJ)": 0.5, "rev-vdW-DF2": 0.46, "RPBE": 0.57, "ωB97M-V on a cluster": 0.43}, "agreement": "The slab's 3 methods with dispersion span 0.07 eV, or 16% of r²SCAN+rVV10's value.", "zero_point_term_to_add_eV": {"r²SCAN+rVV10": -0.01}}, {"quantity": "saddle's energy from the gas", "definition": "The energy of the saddle less that of the reactants apart. It's negative where the saddle lies below the gas's level.", "eV": {"r²SCAN+rVV10": -1.05, "HSE06-D3(BJ)": -0.95, "rev-vdW-DF2": -0.95, "RPBE": 0.23, "ωB97M-V on a cluster": -0.96}, "agreement": "The slab's 3 methods with dispersion agree on the sign, and span 0.10 eV, or 10% of r²SCAN+rVV10's value. RPBE, without dispersion, has the opposite sign to r²SCAN+rVV10."}, {"quantity": "reverse barrier", "definition": "The energy of the saddle less that of the path's end.", "eV": {"r²SCAN+rVV10": 0.83, "HSE06-D3(BJ)": 0.81, "rev-vdW-DF2": 0.79, "RPBE": 0.62, "ωB97M-V on a cluster": null}, "agreement": "The slab's 3 methods with dispersion span 0.04 eV, or 5% of r²SCAN+rVV10's value.", "zero_point_term_to_add_eV": {"r²SCAN+rVV10": -0.06}}, {"quantity": "largest rise", "definition": "Each method's own largest rise from one state to a later one, between the reactants and the products, among the states that it calculated. In r²SCAN+rVV10 it's from the path's end to the products apart.", "eV": {"r²SCAN+rVV10": 1.27, "HSE06-D3(BJ)": 1.26, "rev-vdW-DF2": 1.19, "RPBE": 0.57, "ωB97M-V on a cluster": null}, "agreement": "The slab's 3 methods with dispersion span 0.08 eV, or 6% of r²SCAN+rVV10's value."}, {"quantity": "adsorption energy", "definition": "The energy of the adsorbed complex less that of the reactants apart. It's negative where the gas binds, before it reacts. Only places near the reacting sites were searched.", "eV": {"r²SCAN+rVV10": -1.48, "HSE06-D3(BJ)": -1.45, "rev-vdW-DF2": -1.4, "RPBE": -0.34, "ωB97M-V on a cluster": -1.39}, "agreement": "The slab's 3 methods with dispersion agree on the sign, and span 0.08 eV, or 5% of r²SCAN+rVV10's value. RPBE, without dispersion, has the same sign as r²SCAN+rVV10."}, {"quantity": "reaction energy", "definition": "The energy of the products apart less that of the reactants apart. It's negative where the step releases energy. The surface after was relaxed from this path's end, and may not be in its lowest form.", "eV": {"r²SCAN+rVV10": -0.61, "HSE06-D3(BJ)": -0.49, "rev-vdW-DF2": -0.55, "RPBE": -0.43, "ωB97M-V on a cluster": -0.41}, "agreement": "The slab's 3 methods with dispersion agree on the sign, and span 0.12 eV, or 20% of r²SCAN+rVV10's value. RPBE, without dispersion, has the same sign as r²SCAN+rVV10."}, {"quantity": "reaction energy to the lowest product found", "definition": "The same equation's energy, to the lowest product of a separate search over sites and conformers, which a learned potential proposed and DFT relaxed. No path to that product was calculated. This case's series take this value. Its route or site, before it relaxed: at the grafted Si, with pyridine taking the proton. In it Si112 is bonded to O98, O119, C113 and Cl117; O119 is bonded to H121 and Si112.", "eV": {"r²SCAN+rVV10": -0.9, "HSE06-D3(BJ)": -0.75, "rev-vdW-DF2": -0.81, "RPBE": -0.57}, "agreement": "The slab's 3 methods with dispersion agree on the sign, and span 0.15 eV, or 17% of r²SCAN+rVV10's value. RPBE, without dispersion, has the same sign as r²SCAN+rVV10."}, {"quantity": "reaction energy before anything leaves", "definition": "The energy of the path's end less that of the reactants apart.", "eV": {"r²SCAN+rVV10": -1.88, "HSE06-D3(BJ)": -1.76, "rev-vdW-DF2": -1.74, "RPBE": -0.39, "ωB97M-V on a cluster": null}, "agreement": "The slab's 3 methods with dispersion agree on the sign, and span 0.14 eV, or 7% of r²SCAN+rVV10's value. RPBE, without dispersion, has the same sign as r²SCAN+rVV10."}, {"quantity": "desorption energy of what leaves", "definition": "The energy of the products apart less that of the path's end. It includes the surface's relaxation afterwards, and no barrier to it was searched for.", "eV": {"r²SCAN+rVV10": 1.27, "HSE06-D3(BJ)": 1.26, "rev-vdW-DF2": 1.19, "RPBE": -0.04, "ωB97M-V on a cluster": null}, "agreement": "The slab's 3 methods with dispersion agree on the sign, and span 0.08 eV, or 6% of r²SCAN+rVV10's value. RPBE, without dispersion, has the opposite sign to r²SCAN+rVV10."}], "rate_constants": {"about": "log₁₀ of rates in s⁻¹ over one saddle at one site, by harmonic transition-state theory. Each takes its method's energies, and r²SCAN+rVV10's quantum vibrations of the atoms that the zero-point terms cover, with those under 50 cm⁻¹ raised to that. The spread is that of the methods with dispersion. It isn't the whole error, since tunnelling, other paths, anharmonic motion and the other atoms' entropy are left out. None is given where a barrier is too low for the theory, or from a molecule that the method binds by under 3kT. They haven't been checked against measurements, and aren't rates of growth or etching.", "tables": [{"of": "From the adsorbed complex over the saddle. The molecule can desorb instead, so this doesn't rank gases by how readily they react. The products lie above this saddle, so the whole step can be far slower.", "rates": [{"celsius": 100, "log10_per_second": {"r²SCAN+rVV10": 6.8, "HSE06-D3(BJ)": 5.8, "rev-vdW-DF2": 6.4, "RPBE": 4.9, "ωB97M-V on a cluster": 6.8}, "spread_in_decades": 1.0}, {"celsius": 200, "log10_per_second": {"r²SCAN+rVV10": 8.1, "HSE06-D3(BJ)": 7.3, "rev-vdW-DF2": 7.7, "RPBE": 6.6, "ωB97M-V on a cluster": 8.0}, "spread_in_decades": 0.8}, {"celsius": 300, "log10_per_second": {"r²SCAN+rVV10": 8.9, "HSE06-D3(BJ)": 8.2, "rev-vdW-DF2": 8.6, "RPBE": 7.6, "ωB97M-V on a cluster": 8.8}, "spread_in_decades": 0.7}, {"celsius": 400, "log10_per_second": {"r²SCAN+rVV10": 9.4, "HSE06-D3(BJ)": 8.9, "rev-vdW-DF2": 9.2, "RPBE": 8.4, "ωB97M-V on a cluster": 9.4}, "spread_in_decades": 0.5}]}, {"of": "Backwards from the path's end over the saddle. The molecule can desorb instead, so this doesn't rank gases by how readily they react.", "rates": [{"celsius": 100, "log10_per_second": {"r²SCAN+rVV10": 1.9, "HSE06-D3(BJ)": 2.3, "rev-vdW-DF2": 2.5, "RPBE": null}, "spread_in_decades": 0.6}, {"celsius": 200, "log10_per_second": {"r²SCAN+rVV10": 4.2, "HSE06-D3(BJ)": 4.5, "rev-vdW-DF2": 4.6, "RPBE": null}, "spread_in_decades": 0.4}, {"celsius": 300, "log10_per_second": {"r²SCAN+rVV10": 5.7, "HSE06-D3(BJ)": 6.0, "rev-vdW-DF2": 6.1, "RPBE": null}, "spread_in_decades": 0.4}, {"celsius": 400, "log10_per_second": {"r²SCAN+rVV10": 6.8, "HSE06-D3(BJ)": 7.0, "rev-vdW-DF2": 7.1, "RPBE": null}, "spread_in_decades": 0.3}]}]}, "notes": ["ωB97M-V on a cluster gave no energy for the path's end. A check of the orbitals showed that its cluster's electronic state or energy is doubtful.", "HSE06-D3(BJ)'s exact exchange is on VASP's coarser grid (PRECFOCK = Fast). "], "states": {"about": "All of these are r²SCAN+rVV10's, unless a key names another method. An atom's number is its place in the cell, and a bonded neighbour is any atom within about 1.3 times the sum of the covalent radii, which at a saddle can be a mere contact. Energies count from the surface before the step, with any arriving gas far away. An imaginary wavenumber is from DFT's curvature along a direction that the optimiser's model gave, so its size is roughly a lower limit. Stiff vibrations are the harmonic ones above 1300 cm⁻¹, of the atoms around the reacting bonds alone. A slab's gap and edges are those of the whole thin slab at its k-points, surface states and underside included, so they aren't the material's own. Where a molecule has no bound empty level, its LUMO is a state of its box. The dipole is the whole cell's, and is positive where its positive end is on top. Bader's charges are from VASP's smooth valence density, in basins that critic2 found, and in tests lay up to 0.23 e from those of our DFT code (about 6% of Si's, and 10% of H's). Bader's charges are left out where their basins were doubtful, and on a slab with covalent bonds between like atoms, where their signs can mislead. Hirshfeld's are on another scale, and are usually several times smaller. ", "in_order": [{"state": "the surface before the step", "is": "a minimum", "lengths_Å": {"Si112–Cl118": 2.08}, "stiff_vibrations_per_cm": [1429, 1435, 3024, 3105, 3128], "bonded_neighbours_Å": {"Si112": "O98 1.61, C113 1.83, Cl117 2.03, Cl118 2.08", "Cl118": "Si112 2.08"}, "bader_charges_e": {"Si112": 2.95, "Cl118": -0.75}, "hirshfeld_charges_e": {"Si112": 0.45, "Cl118": -0.06}, "gap_eV": {"r²SCAN+rVV10": 6.59, "HSE06-D3(BJ)": 7.65}, "band_edges_from_the_vacuum_eV": {"r²SCAN+rVV10": {"highest_filled": -7.94, "lowest_empty": -1.35}, "HSE06-D3(BJ)": {"highest_filled": -8.86, "lowest_empty": -1.21}}, "dipole_e_Å": 0.12}, {"state": "the first arriving gas", "is": "a molecule of H₂O", "lengths_Å": {"O119–H120": 0.96}, "stiff_vibrations_per_cm": [1629, 3778, 3882], "bonded_neighbours_Å": {"O119": "H120 0.96, H121 0.96", "H120": "O119 0.96"}, "bader_charges_e": {"O119": -1.25, "H120": 0.62}, "hirshfeld_charges_e": {"O119": -0.31, "H120": 0.15}, "homo_lumo_gap_eV": {"r²SCAN+rVV10": 7.19, "HSE06-D3(BJ)": 7.95}}, {"state": "the second arriving gas", "is": "a molecule of C₅H₅N", "stiff_vibrations_per_cm": [1390, 1407, 1505, 3133, 3138], "bonded_neighbours_Å": {"N125": "C124 1.33, C126 1.33"}, "hirshfeld_charges_e": {"N125": -0.17}, "homo_lumo_gap_eV": {"r²SCAN+rVV10": 4.55, "HSE06-D3(BJ)": 5.77}}, {"state": "the adsorbed complex", "is": "a minimum off the path, the lowest that was found with the gas whole, which may lie at another site", "energy_eV": -1.48, "lengths_Å": {"O119–H120": 1.0, "H120–N125": 1.73, "O119–H108": 1.77, "O119–H101": 1.81}, "bonded_neighbours_Å": {"H101": "O97 0.97", "H108": "O104 0.98", "O119": "H121 0.97, H120 1.00", "H120": "O119 1.00", "N125": "C126 1.34, C124 1.34"}, "bader_charges_e": {"H101": 0.73, "H108": 0.71, "O119": -1.36, "H120": 0.67, "N125": -1.34, "sum over the atoms from the gas": 0.04}, "hirshfeld_charges_e": {"H101": 0.12, "H108": 0.11, "O119": -0.25, "H120": 0.1, "N125": -0.11}, "gap_eV": {"r²SCAN+rVV10": 4.95, "HSE06-D3(BJ)": 5.83}, "dipole_e_Å": 0.12}, {"state": "the path's start", "is": "a minimum", "energy_eV": -1.05, "lengths_Å": {"Si112–O119": 2.83, "O119–H120": 0.99, "Si112–Cl118": 2.14, "H120–N125": 1.79, "H120–Cl118": 5.3}}, {"state": "the saddle", "is": "a saddle", "energy_eV": -1.05, "lengths_Å": {"Si112–O119": 2.69, "O119–H120": 1.0, "Si112–Cl118": 2.15, "H120–N125": 1.78, "H120–Cl118": 5.23}, "angles_deg": {"H120–O119–Si112": 110, "Cl118–Si112–O119": 176}, "bonded_neighbours_Å": {"Si112": "O98 1.61, C113 1.83, Cl117 2.04, Cl118 2.15", "Cl118": "Si112 2.15", "O119": "H121 0.96, H120 1.00", "H120": "O119 1.00", "N125": "C124 1.33, C126 1.34"}, "hirshfeld_charges_e": {"Si112": 0.46, "Cl118": -0.07, "O119": -0.27, "H120": 0.09, "N125": -0.11}, "gap_eV": {"r²SCAN+rVV10": 4.8, "HSE06-D3(BJ)": 5.85}, "dipole_e_Å": 0.15}, {"state": "the path's end", "is": "a minimum", "energy_eV": -1.88, "lengths_Å": {"Si112–O119": 1.66, "O119–H120": 1.82, "Si112–Cl118": 3.75, "H120–N125": 1.04, "H120–Cl118": 6.44}, "bonded_neighbours_Å": {"Si112": "O98 1.62, O119 1.66, C113 1.83, Cl117 2.05", "Cl118": "none", "O119": "H121 0.96, Si112 1.66", "H120": "N125 1.04", "N125": "H120 1.04, C124 1.34, C126 1.34"}, "bader_charges_e": {"Si112": 3.03, "Cl118": -0.78, "O119": -1.46, "H120": 0.58, "N125": -1.4}, "hirshfeld_charges_e": {"Si112": 0.49, "Cl118": -0.37, "O119": -0.27, "H120": 0.12, "N125": 0.0}, "gap_eV": {"r²SCAN+rVV10": 2.52, "HSE06-D3(BJ)": 3.51}, "dipole_e_Å": 0.19}, {"state": "the surface after the step", "is": "a minimum", "lengths_Å": {"Si112–O119": 1.62}, "stiff_vibrations_per_cm": [1438, 1439, 3027, 3109, 3129, 3745], "bonded_neighbours_Å": {"Si112": "O119 1.62, O98 1.64, C113 1.83, Cl117 2.07", "O119": "H121 0.97, Si112 1.62"}, "bader_charges_e": {"Si112": 3.03, "O119": -1.48}, "hirshfeld_charges_e": {"Si112": 0.48, "O119": -0.29}, "gap_eV": {"r²SCAN+rVV10": 6.62, "HSE06-D3(BJ)": 7.51}, "band_edges_from_the_vacuum_eV": {"r²SCAN+rVV10": {"highest_filled": -8.13, "lowest_empty": -1.51}, "HSE06-D3(BJ)": {"highest_filled": -8.89, "lowest_empty": -1.38}}, "dipole_e_Å": -0.03}, {"state": "the leaving gas", "is": "a molecule of C₅H₆NCl", "lengths_Å": {"H120–N125": 1.42, "H120–Cl118": 1.44}, "stiff_vibrations_per_cm": [1386, 1452, 1537, 3166, 3169], "bonded_neighbours_Å": {"Cl118": "H120 1.44", "H120": "Cl118 1.44", "N125": "C124 1.33, C126 1.33"}, "hirshfeld_charges_e": {"Cl118": -0.35, "H120": 0.04, "N125": -0.05}, "homo_lumo_gap_eV": {"r²SCAN+rVV10": 3.63, "HSE06-D3(BJ)": 4.7}}]}, "structures": {"about": "Positions in Å of the reacting groups and the atoms that hold them, with the vacuum along +z. The slab is periodic in its plane, so two bonded atoms may be printed a cell apart. The minima and saddles are r²SCAN+rVV10's.", "the path's start": "O98 1.31 11.25 13.86; Si112 1.29 11.27 15.47; C113 1.89 9.78 16.34; Cl117 -0.36 12.20 16.20; Cl118 2.77 12.74 15.93; O119 -0.75 9.37 15.02; H120 -1.54 9.68 15.53; H121 -1.12 9.00 14.21; C122 -5.80 10.58 16.58; C123 -5.15 9.56 17.25; C124 -3.78 9.42 17.07; N125 -3.06 10.24 16.30; C126 -3.70 11.23 15.67; C127 -5.06 11.44 15.77; H128 -6.88 10.71 16.68; H129 -5.69 8.87 17.89; H130 -3.23 8.62 17.56; H131 -3.08 11.88 15.05; H132 -5.53 12.24 15.22", "the saddle": "O98 1.30 11.24 13.86; Si112 1.24 11.27 15.47; C113 1.85 9.80 16.39; Cl117 -0.37 12.28 16.20; Cl118 2.76 12.72 15.93; O119 -0.74 9.51 15.05; H120 -1.56 9.80 15.54; H121 -1.07 9.16 14.21; C122 -5.83 10.69 16.62; C123 -5.17 9.65 17.27; C124 -3.80 9.50 17.06; N125 -3.09 10.31 16.28; C126 -3.73 11.32 15.68; C127 -5.10 11.55 15.81; H128 -6.90 10.83 16.75; H129 -5.70 8.95 17.91; H130 -3.26 8.68 17.51; H131 -3.12 11.97 15.05; H132 -5.57 12.36 15.28", "the path's end": "O98 1.02 11.08 13.93; Si112 0.34 10.79 15.38; C113 1.50 9.95 16.51; Cl117 -0.38 12.52 16.22; Cl118 3.19 13.19 15.80; O119 -1.08 9.95 15.18; H120 -2.71 10.62 15.64; H121 -1.20 9.39 14.41; C122 -6.13 12.03 16.33; C123 -5.84 10.71 16.66; C124 -4.58 10.22 16.40; N125 -3.65 11.01 15.85; C126 -3.90 12.29 15.52; C127 -5.14 12.83 15.76; H128 -7.13 12.44 16.51; H129 -6.59 10.06 17.10; H130 -4.28 9.20 16.60; H131 -3.08 12.85 15.09; H132 -5.34 13.85 15.48"}, "notes_on_the_results": {"doubts": ["The path's start lies 0.42 eV above the adsorbed complex. No path up to it was converged, so a higher saddle may lie there. Or a much easier way may start from that complex."]}, "run_times": ["search for the lowest product with the learned potential PET-MAD and D3(BJ), 2 runs (120 to 132 atoms): 430 to 657 s each on 16 vCPUs (AMD EPYC, Intel Xeon).", "first guesses at the step's saddles with the learned potential PET-MAD and D3(BJ), 2 runs (120 to 132 atoms): 460 to 585 s each on 16 vCPUs (AMD EPYC).", "relaxations with a learned potential, and not DFT, 3 runs (118 to 132 atoms): 26 to 90 s each on one shared H100.", "checks of the proposed structures with the learned potential PET-MAD and D3(BJ), 3 runs (120 to 132 atoms): 67 to 270 s each on 8 vCPUs (AMD EPYC, Intel Xeon).", "search for the step's paths with the learned potential PET-MAD and D3(BJ) (132 atoms): 9,942 s on 16 vCPUs (AMD EPYC).", "searches for saddles and their ends with a learned potential, and not DFT, 3 runs (132 atoms): 60 to 210 s each on one shared H100.", "single points of a molecule or a capped cluster in HSE06-D3(BJ), ωB97M-V, r²SCAN+rVV10, in a triple-zeta basis, in PySCF, 5 runs (3 to 13 atoms): 15 to 70 s each on 8 vCPUs (AMD EPYC, Intel Xeon).", "single points of a molecule or a capped cluster in HSE06-D3(BJ), ωB97M-V, r²SCAN+rVV10, in a triple-zeta basis, in PySCF, 3 runs (23 atoms): 167 to 876 s each on 16 vCPUs (Intel Xeon)."]}